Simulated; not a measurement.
{"formula": "ZrNi15In4", "space_group": "P4/mmm", "property": "electric field gradients and quadrupole couplings", "method": {"name": "r²SCAN", "program": "our DFT code", "known_error": "In our tests on 74 crystals, none a known magnet or with a U, 83 quadrupole couplings lay typically 10% from the measured ones, but small ones can be far off, and in four salts with nearly degenerate d orbitals Fe's Mössbauer splittings were mostly 1.6 to 3 times too large."}, "notes": ["The gradients are for atoms at rest. Vzz is the tensor's principal value of largest size. A coupling is the size of eQVzz/h, for the isotope's tabulated quadrupole moment Q (Stone, IAEA, INDC(NDS)-0833, 2021). A site's number counts its element's sites in the structure's order.", "Spin–orbit coupling is left out, which can move the gradients at and beside In. In our tests it moved some heavy elements' by next to nothing, and Bi's in Bi₂Se₃ by over half.", "The gradients are those of the magnetic state, whose order, uneven filling of the orbitals or slight distortion can give a site a gradient or an asymmetry that the structure's symmetry forbids. Where it makes a site's atoms differ, the largest is given. An NQR line leaves out the hyperfine field of that order, which would split it."], "caution": "Some of these results are doubtful; see the notes after them.", "structure": {"cell": {"a": 3.706, "c": 18.45}, "sites": [["Zr", "1a", 0, 0, 0], ["Ni", "1c", 0.5, 0.5, 0], ["Ni", "2e", 0, 0.5, 0.5], ["Ni", "2h", 0.5, 0.5, 0.2004], ["Ni", "2h", 0.5, 0.5, 0.3996], ["Ni", "4i", 0, 0.5, 0.1002], ["Ni", "4i", 0, 0.5, 0.3], ["In", "2g", 0, 0, 0.2004], ["In", "2g", 0, 0, 0.4]], "relaxed_in": "r²SCAN", "starting_structure": "a guess, made by putting other elements into a known structure and scaling its cell"}, "values": {"sites": {"Zr": {"Vzz_1e21_V_per_m2": 1.34, "asymmetry": 0.0, "isotope": "91Zr", "quadrupole_coupling_size_MHz": 5.69, "highest_NQR_line_MHz": 1.71}, "Ni1": {"Vzz_1e21_V_per_m2": -4.7, "asymmetry": 0.0, "isotope": "61Ni", "quadrupole_coupling_size_MHz": 18.4, "highest_NQR_line_MHz": 9.21}, "Ni2": {"Vzz_1e21_V_per_m2": -0.52, "asymmetry": 0.61, "isotope": "61Ni", "quadrupole_coupling_size_MHz": 2.05, "highest_NQR_line_MHz": 1.09}, "Ni3": {"Vzz_1e21_V_per_m2": -0.68, "asymmetry": 0.0, "isotope": "61Ni", "quadrupole_coupling_size_MHz": 2.68, "highest_NQR_line_MHz": 1.34}, "Ni4": {"Vzz_1e21_V_per_m2": -0.58, "asymmetry": 0.0, "isotope": "61Ni", "quadrupole_coupling_size_MHz": 2.26, "highest_NQR_line_MHz": 1.13}, "Ni5": {"Vzz_1e21_V_per_m2": -2.16, "asymmetry": 0.06, "isotope": "61Ni", "quadrupole_coupling_size_MHz": 8.46, "highest_NQR_line_MHz": 4.23}, "Ni6": {"Vzz_1e21_V_per_m2": -0.69, "asymmetry": 0.28, "isotope": "61Ni", "quadrupole_coupling_size_MHz": 2.7, "highest_NQR_line_MHz": 1.37}, "In1": {"Vzz_1e21_V_per_m2": -0.06, "asymmetry": 0.0, "Vzz_axis": "along c", "isotope": "115In", "quadrupole_coupling_size_MHz": 1.09, "highest_NQR_line_MHz": 0.181}, "In2": {"Vzz_1e21_V_per_m2": -0.13, "asymmetry": 0.0, "Vzz_axis": "along c", "isotope": "115In", "quadrupole_coupling_size_MHz": 2.52, "highest_NQR_line_MHz": 0.419}}}, "ground_state": {"method": "r²SCAN", "program": "our DFT code", "energy_above_hull_meV_per_atom": 60, "magnetic_order": "ferromagnetic", "kind_of_order_is_decided_in_this_method": false}, "notes_on_the_results": {"notes": ["At In1, a coarser mesh of k-points changes the gradient by 30%.", "At In2, a coarser mesh of k-points changes the gradient by 27%.", "By Löwdin's projections, In1's p orbital along the axis of Vzz holds 0.88 electrons, and the two across it 0.86 each on average; In2's p orbital along the axis of Vzz holds 0.86 electrons, and the two across it 0.86 each on average. These counts move charge from anions to cations, so they compare only between sites with like neighbours, and to about 0.03 electron. In our tests an imbalance of under 0.2 electron followed the gradient poorly.", "The gradient at Ni1, Ni2, Ni3, Ni4, Ni5 and Ni6 is less sure than the known error says. In our repeats of gradients over 0.3 × 10²¹ V/m² that passed our other checks, our DFT code's and VASP's sizes differed by over a quarter at 17 of 48 sites of Ni and 12 of 44 of Ir, against 4% of all others.", "At Zr, Ni1, Ni2, Ni3, Ni4, Ni5 and Ni6, a coarser mesh of k-points may change the gradient by up to a quarter, or by 0.04 × 10²¹ V/m² where it is small.", "The remaining notes are on the crystal's structure and ground state.", "The magnetic order is undecided, since the lowest states are too close to rank with confidence. DFT often gives a metal weak moments that the real one lacks, so this one's may not be real."]}, "run_times": {"this_property": ["Our DFT code, r²SCAN single point with electric field gradients, 2 runs (20 atoms, spin-polarised): 61 s (864 k-points) and 1.8 min (507 k-points) on 16 vCPUs.", "Our DFT code, r²SCAN single point (20 atoms, 900 k-points, spin-polarised): 4.0 min on 16 vCPUs (Intel Xeon).", "Together these used 1.8 vCPU-hours."]}}